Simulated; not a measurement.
{"material": "amorphous Sb₁₆Ge₈Te₇₆", "family": "selector and phase-change alloys", "design": {"base": "Te", "second": "Ge", "second_percent": 8, "third": "Sb", "third_percent": 16, "fourth": null, "fourth_percent": 0}, "nominal_atomic_percent": {"Ge": 8.0, "Sb": 16.0, "Te": 76.0}, "method": "One cell of this glass, which learned potentials quenched from the melt and DFT then relaxed. One cell's values scatter about the glass's. The melts were cooled under a load, which was chosen to bring six trial glasses near their measured densities. So fast a quench leaves more disorder than a real glass has, and the composition may really crystallise or unmix. VASP then calculated the cells in r²SCAN+rVV10 at one k-point, without spin. A cell counts as relaxed if no force is over 0.15 eV/Å. A learned potential proposes how the ions follow a strain or a field, and directions in which it slides are pinned. That can leave one cell's modulus a fifth too high. The moduli are Voigt's averages, an upper bound. Neighbours are counted within 0.4 Å of the sum of their covalent radii but not across four-membered rings, and their means are over the atoms. The mean bond length averages each kind of bond's median. The formation energy is from the elements' crystals and molecules, whose runs had their own cutoff and k-meshes, with no correction. The electrons' responses are plain r²SCAN's. The spectrum is of independent electrons on a finer mesh, with the empty bands raised by HSE06's shift. Tauc's line is fitted where α is 100,000 to 400,000 per cm. The index is at 1550 nm, from that spectrum alone. The index leaves out the defects' absorption, below the Tauc gap or under 0.25 eV in r²SCAN. A nearly gapless cell's index can be a fifth from the others'.", "check_against_measurements": {"summary": "Against measurements on chalcogenide films and glasses, this method's mean error, and its root-mean-square error in a change, were: density 3% low and 4% (32 cases, and 1 with no value); Young's modulus 14% low and 20% (32 cases); index 7% high and 11% (18 cases); dielectric constant κ 4% high and 24% (8 cases, and 2 with no value); Tauc gap 22% low and 29% (27 cases). Over amorphous materials of all sorts, they were 1% high and 2% for 50 bond lengths, and 1% high and 13% for 53 coordination numbers. Between like materials the Tauc gap did no better than predicting no change. There were too few cases to judge dielectric constant κ. No formation energy or thermal conductivity was compared.", "properties": {"density": {"bar": "met", "least_change_taken_as_resolved": "10%"}, "Young's modulus": {"bar": "missed, with an error in a change of 20%, against a bar of 13% and 44% for predicting no change", "least_change_taken_as_resolved": "22%"}, "refractive index": {"bar": "missed, with an error in a change of 11%, against a bar of 3.5% and 22% for predicting no change", "least_change_taken_as_resolved": "13%"}, "mean bond length": {"bar": "missed, with an error in a change of 2.7% among films, against a bar of 2% and 22% for predicting no change", "least_change_taken_as_resolved": "4%"}, "mean coordination number": {"bar": "missed, with an error in a change of 13% (15% among films), against a bar of 10% and 69% for predicting no change", "least_change_taken_as_resolved": "17%"}}, "failed": {"Tauc gap, between like materials": "an error in a change of 29%, against a bar of 9% and 24% for predicting no change"}}, "atoms_in_the_cell": {"Ge": 8, "Sb": 16, "Te": 76}, "density_g_per_cm3": 5.763, "youngs_modulus_gpa": 22.357, "mean_coordination": 2.58, "mean_bond_length_angstrom": 2.84, "formation_energy_ev_per_atom": 0.05, "bulk_modulus_gpa": 19.016, "shear_modulus_gpa": 8.572, "failures": [], "structure_from_the_learned_potential": {"cubic_cell_side_angstrom": 15.057, "positions_angstrom": {"Ge": [[6.604, 13.287, 1.378], [1.6, 4.794, 0.836], [2.209, 4.918, 12.334], [13.033, 5.961, 7.726], [13.244, 10.941, 0.456], [1.069, 8.275, 2.62], [0.608, 11.864, 4.263], [13.711, 9.923, 8.551]], "Sb": [[9.831, 10.214, 2.477], [0.069, 14.753, 1.705], [9.174, 2.785, 12.942], [1.421, 8.932, 10.704], [12.639, 3.059, 5.406], [0.743, 14.558, 12.358], [10.968, 7.776, 14.312], [6.924, 2.188, 6.857], [2.981, 10.66, 7.153], [6.935, 7.809, 0.441], [10.362, 10.893, 10.381], [5.572, 2.076, 10.585], [9.324, 14.845, 3.408], [8.01, 14.078, 10.779], [14.575, 0.498, 8.689], [11.851, 14.872, 12.056]], "Te": [[2.684, 12.089, 2.713], [0.291, 2.732, 6.896], [13.739, 13.641, 14.16], [12.264, 13.38, 9.441], [2.334, 0.029, 9.539], [1.351, 10.16, 0.835], [2.484, 1.075, 14.0], [2.983, 11.498, 9.827], [4.548, 14.003, 13.079], [12.126, 8.521, 1.779], [4.765, 9.25, 12.651], [0.549, 3.292, 13.973], [1.166, 1.086, 4.027], [9.864, 12.597, 12.593], [8.935, 5.209, 6.058], [8.283, 9.23, 11.481], [14.937, 9.367, 4.666], [14.71, 6.087, 2.02], [10.962, 12.43, 1.095], [8.826, 4.714, 14.989], [13.417, 6.127, 5.195], [6.957, 4.005, 9.077], [2.261, 12.263, 13.068], [5.962, 0.059, 8.55], [0.785, 8.565, 7.93], [3.461, 14.289, 4.678], [9.913, 3.02, 3.966], [12.418, 0.195, 5.996], [0.228, 4.933, 8.717], [8.542, 7.326, 7.933], [14.346, 11.719, 10.362], [3.331, 7.367, 3.535], [12.485, 11.418, 6.78], [8.907, 9.348, 6.148], [5.067, 11.615, 0.054], [5.304, 9.518, 1.96], [12.714, 5.36, 14.268], [7.174, 1.634, 3.281], [4.85, 8.331, 7.906], [12.147, 7.944, 9.267], [7.126, 5.378, 12.43], [4.339, 5.373, 6.941], [7.679, 12.439, 3.568], [5.82, 9.403, 5.489], [9.733, 14.776, 6.271], [4.3, 2.631, 5.968], [11.651, 9.16, 5.407], [3.802, 7.34, 10.821], [9.975, 0.884, 9.979], [8.585, 7.083, 2.643], [4.947, 0.176, 2.201], [8.715, 9.974, 14.905], [11.289, 3.981, 7.881], [3.189, 3.453, 2.441], [2.778, 6.692, 14.446], [0.339, 8.125, 13.783], [13.943, 2.204, 2.391], [1.98, 5.937, 5.575], [5.447, 12.005, 6.444], [8.572, 14.462, 0.094], [12.643, 9.617, 12.974], [6.022, 10.82, 10.619], [11.505, 4.456, 11.896], [8.362, 12.132, 8.747], [13.551, 12.811, 3.093], [11.182, 1.383, 14.391], [2.868, 2.737, 9.978], [4.857, 3.805, 13.673], [1.261, 13.076, 6.499], [5.488, 4.502, 1.266], [6.652, 6.094, 4.411], [14.992, 6.364, 11.46], [9.657, 6.522, 11.362], [6.707, 1.182, 14.016], [11.134, 4.122, 1.587], [13.897, 1.906, 11.022]]}}, "structure_relaxed_by_dft": {"cubic_cell_side_angstrom": 15.216, "positions_angstrom": {"Ge": [[6.716, 13.324, 1.254], [1.694, 4.684, 0.866], [2.088, 4.653, 12.49], [13.213, 5.971, 8.008], [13.579, 10.89, 0.513], [1.177, 8.261, 2.616], [0.568, 11.905, 4.021], [13.723, 9.904, 8.544]], "Sb": [[10.112, 10.473, 2.55], [0.13, 14.662, 1.297], [9.363, 2.888, 13.31], [1.54, 10.111, 10.722], [12.288, 3.157, 5.577], [0.942, 14.526, 12.13], [11.192, 7.609, 14.803], [7.091, 2.396, 7.317], [2.848, 10.844, 6.916], [7.233, 7.83, 0.754], [10.4, 11.414, 9.935], [5.385, 2.565, 11.012], [9.435, 14.76, 3.493], [8.054, 14.513, 11.182], [14.847, 0.644, 8.461], [11.995, 15.051, 11.83]], "Te": [[2.652, 12.19, 2.445], [0.028, 2.935, 6.668], [14.009, 13.674, 13.744], [12.336, 13.519, 8.909], [2.454, 0.474, 8.664], [1.244, 10.03, 0.675], [2.578, 0.769, 14.016], [3.201, 11.975, 9.469], [4.525, 13.901, 13.047], [12.508, 8.723, 1.948], [4.949, 9.055, 12.744], [0.612, 3.102, 14.222], [0.876, 0.967, 3.667], [10.165, 12.706, 12.424], [8.84, 5.69, 6.601], [8.635, 9.454, 11.576], [0.006, 9.427, 4.632], [15.007, 6.018, 2.152], [11.038, 12.687, 0.846], [9.081, 4.725, 0.286], [13.402, 6.573, 5.47], [6.814, 4.376, 9.356], [2.344, 12.04, 13.081], [5.888, 0.44, 9.207], [0.824, 8.814, 8.124], [3.571, 14.335, 4.219], [9.568, 3.339, 4.22], [12.402, 0.325, 5.766], [0.352, 4.95, 8.655], [8.507, 7.633, 8.719], [13.965, 11.781, 10.4], [3.536, 7.528, 3.504], [12.409, 10.926, 6.483], [8.676, 9.773, 7.028], [5.277, 11.572, 15.142], [5.39, 9.626, 1.963], [12.981, 5.294, 14.753], [7.437, 1.539, 3.367], [4.717, 8.497, 8.301], [12.422, 7.894, 9.604], [7.448, 5.423, 12.85], [4.479, 5.617, 7.12], [7.709, 12.445, 3.502], [6.1, 9.706, 5.806], [9.858, 14.657, 6.326], [4.762, 2.924, 5.905], [11.313, 8.417, 5.789], [3.372, 7.77, 10.81], [9.82, 1.333, 10.366], [8.816, 7.468, 3.064], [5.091, 0.107, 1.987], [8.967, 10.008, 0.002], [11.397, 4.054, 8.155], [3.229, 3.323, 2.533], [2.981, 6.367, 14.512], [0.133, 8.05, 13.432], [13.912, 1.808, 1.969], [2.201, 6.154, 5.595], [5.326, 12.435, 6.386], [8.773, 14.561, 0.089], [12.859, 9.32, 13.133], [6.244, 10.784, 10.955], [11.723, 4.376, 12.357], [8.06, 12.738, 8.961], [13.638, 12.827, 2.822], [11.425, 1.122, 14.386], [2.677, 2.875, 10.191], [5.235, 3.745, 14.373], [1.117, 13.119, 6.263], [5.641, 4.51, 1.778], [6.727, 6.651, 4.951], [15.106, 5.925, 11.518], [9.869, 6.571, 11.802], [6.696, 1.159, 14.062], [11.248, 4.015, 1.976], [14.332, 1.753, 11.008]]}}, "run_times": ["melt and quench on a learned NEP in LAMMPS, and an anneal on PET-MAD-S 1.6, 6 runs (100 atoms): 589 to 1,177 s each on 4 vCPUs (AMD EPYC, Intel Xeon).", "r²SCAN+rVV10 relaxation in VASP, 5 runs (100 atoms): 1,164 to 3,786 s each on 16 vCPUs (AMD EPYC, Intel Xeon).", "a step, with no result, 3 runs: 109 to 19,093 s each on 16 vCPUs (AMD EPYC, Intel Xeon).", "r²SCAN+rVV10 elastic constants in VASP, 5 runs (100 atoms): 1,407 to 2,504 s each on 16 vCPUs (AMD EPYC, Intel Xeon).", "HSE06 levels in VASP, 3 runs (100 atoms): 252 to 342 s each on 16 vCPUs (AMD EPYC).", "r²SCAN optical spectrum in VASP, 3 runs (100 atoms): 754 to 1,040 s each on 16 vCPUs (AMD EPYC, Intel Xeon)."]}